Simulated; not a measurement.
{"title": "The residual resistivity of CuAl2 (θ phase) with C between the sites, 6.2 for each 100 of all its sites", "composition, at.%": {"Cu": 31.4, "Al": 62.8, "C": 5.8}, "the perfect crystal": "CuAl2 (θ phase), I4/mcm (140)", "series": ["The residual resistivity of CuAl2 (θ phase) with C between the sites", "The residual resistivity of CuAl2 (θ phase) with defects, about 6 for each 100 of all the crystal's sites", "The residual resistivity of conductors with C between the sites, about 6 for each 100 of all the crystal's sites"], "method": "The Kubo–Greenwood formula, summed by our own script on the levels and velocities of plane-wave PAW DFT in VASP 6.6.1, in r²SCAN, PBEsol and LDA, all on structures that PBEsol relaxed at 520 eV on 2×2×2 k-points. Each method has one self-consistent run on each cell, on 8 other inequivalent k-points, at 400 eV, with a Gaussian smearing of 0.1 eV and the PBE PAW datasets C, Al and Cu. The runs have no spin, and no moments were tried. A periodic cell conducts perfectly by itself, so each one's conductivity, as a mean over directions, was summed with an added scattering rate η of 0.1 to 0.5 eV (a Lorentzian's half width), and fitted to 1/(ρ + aη) + cη. The result is the cells' mean ρ, and the extrapolation is our own. The atoms are at rest, so it leaves out phonons, as well as grain boundaries, surfaces, spin–orbit coupling and localisation beyond the cell.", "structures found by": "Three supercells of different shapes each had 70 Cu and 140 Al sites. In each, 13 C atoms were put at random, but at least 2.45 Å apart, on images of one place. That place is the lowest that the learned potential PET-MAD found for a lone one, by relaxing it from 8 holes and points between neighbours. Each cell was shaken and relaxed on PET-MAD, and PBEsol then relaxed its atoms and its cell. The disorder is frozen in, and wasn't annealed. We didn't calculate whether the crystal would hold so much, or would hold it in this form, so a real film may instead have other defects, clusters or a second phase.", "our tests": "We compared about 680 of our results with about 3 defects for each 100 sites, in PBEsol, with the dilute limit by another method and program, which they needn't match exactly. In hosts with ample carriers, about 530 defects with no spin gave a median of 0.99 times that limit, with four fifths between 0.78 and 1.22 times, and all between 0.3 and 2.5. Another 70 weak scatterers, whose limit is under 5 µΩ·cm, gave 0.8 to 2.3 times, and 34 that were run with spin 0.2 to 1.9. In semimetals and other hosts with few carriers, 46 gave 0.1 to 3.3 times. That leaves out the cases that we call unresolved and ten whose guests lay in another place, and no larger amount was compared. The functionals share these errors, so their spread is no bound on them.", "lab check": "This method narrowly passed its lab check on crystals. r²SCAN (or PBEsol, for three with moments) was off by a factor of 1.32 on average, where our limit for passing is 1.35, against the measured residual resistivities of 21 crystals with 2 to 26% of vacancies or solutes. It gave 0.6 to 1.3 times the measured value, but 3.5 times for one nitride whose perfect crystal is unstable. It put in the right order all ten pairs that differ only in amount, and whose measured values differ by over 20%. None had interstitials or exchanged atoms, and none was of NiAl, TiN, Ru, Mo, Rh or Ir.", "results": {"r²SCAN": {"the residual resistivity, in µΩ·cm": 58.3, "the same from each cell alone, µΩ·cm": [58.9, 60.3, 55.6], "the same from η of 0.2 to 0.6 eV, µΩ·cm": 59.8, "the same for the perfect crystal, which should give zero, µΩ·cm": 0.8, "states at the Fermi level, per eV and atom": 0.27, "the perfect crystal's states there": 0.29}, "PBEsol": {"the residual resistivity, in µΩ·cm": 55.7, "the same from each cell alone, µΩ·cm": [55.3, 58.1, 53.7], "the same from η of 0.2 to 0.6 eV, µΩ·cm": 57.1, "the same for the perfect crystal, which should give zero, µΩ·cm": 0.7, "states at the Fermi level, per eV and atom": 0.29, "the perfect crystal's states there": 0.31}, "LDA": {"the residual resistivity, in µΩ·cm": 55.4, "the same from each cell alone, µΩ·cm": [54.4, 58.1, 53.6], "the same from η of 0.2 to 0.6 eV, µΩ·cm": 56.7, "the same for the perfect crystal, which should give zero, µΩ·cm": 0.7, "states at the Fermi level, per eV and atom": 0.29, "the perfect crystal's states there": 0.31}}, "the methods' range, as % of their mean": 5, "the resistivity over the number of defects for each 100 of all the sites, µΩ·cm": {"r²SCAN": 9.4, "PBEsol": 9.0, "LDA": 8.9}, "each element's rough share of the states at the Fermi level within the atoms' spheres, in r²SCAN, %": {"Cu": 53, "Al": 40, "C": 7}, "the relaxed cells, in PBEsol": {"density, g/cm³": 4.46, "the perfect crystal's density, g/cm³": 4.5, "swelling over the perfect crystal with as many sites, % by volume (unsure by 0.5 points or more)": 2.7, "a guest's mean number of host atoms within 1.25 times its distance from the second nearest": {"Al": 4.5, "Cu": 0.3}, "the largest principal strain of any cell against the perfect crystal, at equal volumes, % (unsure by up to 2 points)": 1.3, "rms move of the atoms from their sites, Å": 0.17, "shortest and typical distance from an atom of the first element to the nearest of the second, Å": {"C–C": [3.19, 4.29], "C–Cu": [2.26, 2.7], "C–Al": [1.92, 1.96], "Cu–Cu": [2.36, 2.42], "Cu–Al": [2.39, 2.49], "Al–Al": [2.55, 2.71]}}, "the first cell": {"vectors, Å": [[-12.066, -6.104, 4.849], [-6.012, 12.141, -4.881], [-3.054, -9.114, -12.163]], "atoms, Å": [["C", -14.66, 0.41, 1.04], ["C", -15.14, -0.55, -10.92], ["C", -15.53, -6.34, -10.85], ["C", -6.39, 3.07, -8.51], ["C", -5.72, -3.56, 1.07], ["C", -6.14, -2.94, -8.55], ["C", -12.05, 3.08, -6.11], ["C", -14.83, -6.07, -1.25], ["C", -5.62, 2.76, -1.13], ["C", -3.47, 0.37, -1.37], ["C", -9.38, 6.43, -3.47], ["C", -11.62, -9.0, -8.49], ["C", -14.68, -12.28, -6.13], ["Al", -17.22, -2.08, -9.68], ["Al", -16.02, -6.99, -7.24], ["Al", -16.25, -4.87, -9.71], ["Al", -17.17, -4.03, -7.25], ["Al", -14.18, 0.83, -12.11], ["Al", -13.05, -3.94, -9.78], ["Al", -12.99, -2.11, -12.07], ["Al", -13.92, -1.1, -9.5], ["Al", -5.19, -8.16, -9.72], ["Al", -10.02, -0.96, -12.13], ["Al", -10.01, 0.93, -14.48], ["Al", -11.15, 2.06, -12.11], ["Al", -14.13, -5.11, -7.29], ["Al", -12.97, -10.08, -4.82], ["Al", -13.0, -8.1, -7.31], ["Al", -14.11, -7.05, -4.88], ["Al", -11.1, -2.07, -9.74], ["Al", -10.05, -7.11, -7.26], ["Al", -10.0, -5.09, -9.73], ["Al", -11.1, -4.02, -7.3], ["Al", -8.13, 0.97, -12.22], ["Al", -7.12, -4.14, -9.76], ["Al", -7.01, -1.99, -12.17], ["Al", -8.12, -0.96, -9.74], ["Al", -8.16, -5.18, -7.26], ["Al", -12.98, 2.06, -9.75], ["Al", -7.09, -8.18, -7.3], ["Al", -8.14, -7.1, -4.95], ["Al", -4.98, -2.03, -9.85], ["Al", -4.01, -7.06, -7.3], ["Al", -3.9, -5.11, -9.8], ["Al", -5.06, -4.07, -7.31], ["Al", -11.07, -8.15, -4.87], ["Al", -16.08, -1.03, -7.29], ["Al", -16.06, 0.81, -9.71], ["Al", -17.16, 1.97, -7.34], ["Al", -14.15, 0.86, -7.32], ["Al", -13.0, -4.01, -4.95], ["Al", -13.01, -2.15, -7.21], ["Al", -14.15, -0.97, -4.89], ["Al", -11.08, 3.99, -9.77], ["Al", -10.02, -1.02, -7.28], ["Al", -9.98, 1.0, -9.73], ["Al", -10.99, 1.96, -7.33], ["Al", -2.07, -5.14, -7.3], ["Al", -7.14, 1.9, -9.86], ["Al", -6.99, 3.97, -12.08], ["Al", -8.09, 5.1, -9.74], ["Al", -11.08, -2.09, -4.88], ["Al", -10.02, -7.1, -2.48], ["Al", -10.02, -5.15, -4.89], ["Al", -11.13, -4.05, -2.45], ["Al", -8.14, 0.94, -7.24], ["Al", -7.02, -4.06, -4.87], ["Al", -7.12, -1.98, -7.16], ["Al", -8.12, -1.01, -4.81], ["Al", -17.15, -2.04, -4.85], ["Al", -3.96, -1.0, -7.31], ["Al", -16.01, -5.15, -4.88], ["Al", -5.1, 2.1, -7.33], ["Al", -5.13, -2.12, -4.91], ["Al", -9.97, 5.12, -7.35], ["Al", -4.01, -5.14, -4.88], ["Al", -5.08, -4.07, -2.55], ["Al", -14.02, -4.96, -2.62], ["Al", -19.08, 2.02, -4.91], ["Al", -12.99, -8.2, -2.52], ["Al", -1.96, -1.16, -4.8], ["Al", -11.19, -8.18, -0.03], ["Al", -16.05, -0.9, -2.47], ["Al", -16.08, 0.94, -4.88], ["Al", -17.14, 2.07, -2.5], ["Al", -8.12, -5.18, -2.52], ["Al", -13.12, 1.96, -4.9], ["Al", -13.12, 4.01, -7.45], ["Al", -14.25, 5.09, -4.95], ["Al", -14.14, 0.94, -2.56], ["Al", -13.03, -4.04, -0.04], ["Al", -13.0, -2.08, -2.52], ["Al", -13.96, -1.1, -0.07], ["Al", -11.02, 4.04, -4.77], ["Al", -10.02, -1.04, -2.47], ["Al", -9.97, 0.92, -4.83], ["Al", -11.11, 2.03, -2.43], ["Al", -8.09, 7.06, -7.3], ["Al", -6.96, 2.07, -4.84], ["Al", -7.1, 4.18, -7.07], ["Al", -8.21, 5.23, -4.64], ["Al", -11.09, -2.15, -0.07], ["Al", -16.13, 5.02, -2.48], ["Al", -10.1, -5.11, -0.02], ["Al", -11.07, -4.1, 2.41], ["Al", -8.12, 0.87, -2.5], ["Al", -7.2, -4.22, -0.07], ["Al", -7.0, -2.19, -2.54], ["Al", -8.11, -1.04, -0.02], ["Al", -5.09, 3.99, -4.84], ["Al", -4.09, -1.16, -2.5], ["Al", -4.05, 1.08, -5.0], ["Al", -4.71, 1.71, -2.53], ["Al", -1.93, 1.15, -2.43], ["Al", -6.97, 8.18, -4.91], ["Al", -6.99, 10.06, -7.24], ["Al", -2.26, -0.74, -0.16], ["Al", -14.24, 6.89, -2.51], ["Al", -13.34, 1.71, -0.13], ["Al", -13.04, 3.89, -2.41], ["Al", -17.25, -3.99, -12.26], ["Al", -4.99, -2.02, 0.02], ["Al", -10.09, 4.96, -2.31], ["Al", -10.35, 7.33, -4.94], ["Al", -10.73, 7.72, -2.36], ["Al", -14.32, -5.21, -12.06], ["Al", -12.82, -10.05, -9.78], ["Al", -9.94, 0.93, -0.09], ["Al", -14.02, -7.08, -9.74], ["Al", -7.9, 7.24, -2.4], ["Al", -7.12, 1.92, -0.14], ["Al", -6.81, 3.87, -2.38], ["Al", -11.11, -3.99, -12.2], ["Al", -17.17, 4.0, -0.08], ["Al", -3.73, 5.31, -2.61], ["Al", -16.18, 1.11, -0.07], ["Al", -8.11, -0.93, -14.56], ["Al", -10.95, -7.87, -9.9], ["Al", -16.29, -1.16, -12.37], ["Al", -9.89, -11.44, -9.88], ["Al", -11.11, -10.32, -7.15], ["Al", -7.91, -4.86, -12.25], ["Al", -7.07, -10.06, -9.66], ["Al", -7.4, -7.69, -12.11], ["Al", -8.13, -7.08, -9.61], ["Al", -16.78, -7.74, -9.7], ["Al", -4.01, -7.06, -12.12], ["Al", -12.85, -2.1, 2.36], ["Al", -5.05, -3.84, -12.17], ["Al", -14.09, -11.06, -7.53], ["Al", -19.16, -3.99, -9.72], ["Al", -19.17, -2.12, -12.23], ["Al", -20.09, -1.23, -9.53], ["Cu", -18.14, -6.04, -8.51], ["Cu", -6.04, 0.0, -10.93], ["Cu", -15.15, -2.9, -10.92], ["Cu", -15.1, -3.09, -8.48], ["Cu", -12.13, 0.02, -13.33], ["Cu", -12.0, 0.01, -10.91], ["Cu", -15.02, -9.07, -6.11], ["Cu", -15.03, -9.16, -3.68], ["Cu", -12.1, -5.95, -8.55], ["Cu", -12.06, -6.1, -6.11], ["Cu", -9.06, -3.03, -10.97], ["Cu", -9.11, -3.06, -8.51], ["Cu", -9.08, -9.22, -6.08], ["Cu", -15.07, 2.91, -8.55], ["Cu", -6.04, -6.14, -8.52], ["Cu", -6.06, -6.09, -6.12], ["Cu", -18.11, -0.05, -8.52], ["Cu", -18.12, -0.05, -6.07], ["Cu", -15.13, -3.06, -6.06], ["Cu", -15.09, -3.03, -3.68], ["Cu", -12.01, 0.02, -8.49], ["Cu", -12.07, -0.09, -6.1], ["Cu", -9.07, 3.05, -10.96], ["Cu", -9.02, 3.04, -8.48], ["Cu", -12.06, -6.1, -3.68], ["Cu", -12.08, -6.13, -1.26], ["Cu", -9.06, -3.08, -6.08], ["Cu", -9.09, -3.12, -3.67], ["Cu", -6.0, -0.04, -8.51], ["Cu", -6.08, 0.02, -6.12], ["Cu", -6.05, -6.15, -3.71], ["Cu", -12.09, 6.01, -6.15], ["Cu", -3.07, -3.13, -6.11], ["Cu", -3.04, -3.06, -3.68], ["Cu", -6.05, 6.15, -8.49], ["Cu", -6.06, 6.1, -6.03], ["Cu", -15.19, 2.98, -6.14], ["Cu", -15.09, 3.03, -3.73], ["Cu", -15.12, -2.92, -1.29], ["Cu", -2.97, 3.05, -3.71], ["Cu", -12.06, 0.0, -3.7], ["Cu", -12.01, -0.06, -1.27], ["Cu", -8.99, 3.07, -6.01], ["Cu", -9.01, 2.98, -3.6], ["Cu", -12.13, -6.12, 1.2], ["Cu", -12.11, -6.09, 3.65], ["Cu", -9.05, -3.1, -1.26], ["Cu", -9.08, -3.05, 1.17], ["Cu", -6.03, -0.06, -3.71], ["Cu", -6.14, -0.24, -1.27], ["Cu", -9.04, 9.08, -6.11], ["Cu", -8.86, 9.38, -3.68], ["Cu", -15.12, 3.02, -1.29], ["Cu", -18.27, -5.91, -10.98], ["Cu", -12.26, 5.87, -3.67], ["Cu", -12.09, 5.95, -1.19], ["Cu", -11.81, -0.14, 1.18], ["Cu", -15.05, -9.09, -8.56], ["Cu", -9.1, 3.02, -1.21], ["Cu", -12.08, -6.0, -10.98], ["Cu", -5.99, 6.04, -3.62], ["Cu", -9.04, -2.97, -13.41], ["Cu", -12.1, -12.23, -8.59], ["Cu", -12.33, -12.2, -6.11], ["Cu", -9.1, -9.15, -10.97], ["Cu", -9.23, -9.29, -8.52], ["Cu", -2.77, 3.33, -1.27], ["Cu", -6.01, -6.0, -10.95], ["Cu", -9.21, 2.9, -15.82], ["Cu", -9.16, 3.02, -13.37]]}, "run_times": ["relaxations with the learned potential PET-MAD, and not DFT, 5 runs (55 to 223 atoms): 43 to 106 s each on 4 vCPUs (AMD EPYC).", "PBEsol relaxation, in VASP, 5 runs (210 to 223 atoms): 1,087 to 7,690 s each on 32 vCPUs (AMD EPYC, Intel Xeon).", "r²SCAN single point with optical matrix elements, in VASP, 6 runs (210 to 223 atoms): 1,583 to 5,997 s each on 32 vCPUs (AMD EPYC, Intel Xeon).", "PBEsol single point with optical matrix elements, in VASP, 6 runs (210 to 223 atoms): 1,181 to 2,223 s each on 32 vCPUs (AMD EPYC, Intel Xeon).", "LDA single point with optical matrix elements, in VASP, 6 runs (210 to 223 atoms): 894 to 2,370 s each on 32 vCPUs (AMD EPYC, Intel Xeon)."]}